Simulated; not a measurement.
{"formula": "MoFe2Pt3", "space_group": "P4/mmm", "property": "magnetic ground state among collinear orders", "method": {"name": "r²SCAN", "program": "dft", "known_error": "On metals of V to Ni other than oxides and halides in our tests, it told rightly whether a magnet has a net moment or is an antiferromagnet in 82 of 96, made strong magnets' net moments 14% too large on average, and gave moments to 13 of 22 that have no magnetic order. Its competing phases and elements may have used any of our builds. Put on one zero, their energies agreed within 0.13 meV per atom in nine of ten, but about one magnetic run in fifty ended in another state."}, "notes": ["The moments are spins alone, and a site's is that within a sphere whose radius is about 0.4 of its atom's shortest bond.", "A label such as Pt2 counts that element's sites, in the structure's order.", "The values with spin–orbit coupling rest on a further run, with no atom moved and the spins started along c. All the others leave it out.", "r²SCAN puts the magnetic metals Cr, Fe and Co too low in energy beside many of their compounds, so one that has been made can seem unstable, most of all where that element is among its competing phases.", "Plain r²SCAN's moments in the antiferromagnetic metals that we tested were about right where the measured ones are large, but 1 to 2 μB too high where those are about 2 μB or less. Plain r²SCAN also gives moments, small or large, to many metals that have no magnetic order."], "caution": "Some of these results are doubtful; see the notes after them.", "values": {"magnetic_order": "antiferromagnetic", "kind_of_order_is_decided_in_this_method": true, "net_moment_μB_per_formula_unit": 0.0, "site_moments_μB": {"Fe": [3.3, -3.3], "Pt2": [0.22, -0.22]}, "with_spin_orbit": {"sizes_of_spin_moments_μB": {"Fe": 3.28, "Pt": {"from": 0.0, "to": 0.21}}}, "without_it_on_the_same_k_points": {"sizes_of_spin_moments_μB": {"Fe": 3.29, "Pt": {"from": 0.0, "to": 0.21}}}, "list_of_orders": [{"order": "the ground state's order (spins opposed in none of the Fe–Fe pairs at 2.73 Å, all at 3.72 Å and all at 7.83 Å)", "energy_meV_per_magnetic_atom": -12.3}, {"order": "spins opposed in none of the Fe–Fe pairs at 2.73 Å, all at 3.72 Å and none at 7.83 Å", "energy_meV_per_magnetic_atom": -9.9}, {"order": "spins opposed in none of the Fe–Fe pairs at 2.73 Å, none at 3.72 Å and all at 7.83 Å", "energy_meV_per_magnetic_atom": -3.6}, {"order": "parallel spins", "energy_meV_per_magnetic_atom": 0}, {"order": "spins opposed in all of the Fe–Fe pairs at 2.73 Å, all at 3.72 Å and none at 7.83 Å", "energy_meV_per_magnetic_atom": 170}]}, "structure": {"cell": {"a": 2.728, "c": 11.537}, "sites": [["Mo", "1a", 0, 0, 0], ["Fe", "2g", 0, 0, 0.3389], ["Pt", "1d", 0.5, 0.5, 0.5], ["Pt", "2h", 0.5, 0.5, 0.1735]], "relaxed_in": "r²SCAN", "starting_structure": "a calculated one from the Alexandria database"}, "ground_state": {"method": "r²SCAN", "program": "dft", "energy_above_hull_meV_per_atom": 12}, "notes_on_the_results": {"notes": ["By their coarse meshes of k-points, the list's energies can be several meV off.", "Spins are parallel out to 2.73 Å, and opposed in all of the Fe–Fe pairs at 3.72 Å and in none at 3.86 Å. The spins form alternating (001) layers, 3.7 to 7.8 Å apart.", "This is the lowest state found from 15 collinear starts. The list's distances and energies, per Fe, are from rougher runs with fewer k-points, on the structure relaxed from parallel spins. With the two compared states relaxed and with the full k-points, this state lies 8.2 meV per Fe below parallel spins. The list leaves out further states, from +79 up."]}}